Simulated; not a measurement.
{"formula": "Tl3SmBi2S6", "space_group": "C2/m", "property": "refractive index and optical absorption", "method": {"name": "r²SCAN+rVV10 by independent particles, moved to HSE06's gap, without excitons, local fields, phonons or spin–orbit coupling", "program": "our DFT code", "known_error": "We have no test with 4f electrons held in the core, and in our tests on 54 other crystals with direct gaps over 1.2 eV, it missed the refractive index measured below the gap by 3% on average."}, "notes": ["If p, d or f levels of Tl and Bi form a band edge, spin–orbit coupling mixes them, which can brighten a weak or forbidden transition, though not one that parity forbids, and can shrink the spread between polarisations. The 4f electrons of Sm are held in the core, so every transition from or to them is missing, and the real crystal can absorb light below these onsets.", "The onsets share the error of HSE06's gap. In our tests on 56 compounds of Tl, Pb or Bi, HSE06 without spin–orbit coupling missed the measured gap by 0.5 eV on average, and was usually too wide.", "Coordinates of k are in the reciprocal axes of the conventional cell.", "The remaining notes are on the crystal's structure and ground state.", "Sm is calculated as trivalent, with its 4f electrons held in the core, so their moment and levels are left out. Its PAW file is pslibrary's, regenerated with an added f projector that was set by agreement with VASP.", "Sm's empty 4f level may really lie below the conduction band, and narrow the gap.", "Without spin–orbit coupling, the gap in r²SCAN+rVV10 of a compound of Pb, Bi or Po can be far wider than the real one, as it is in PbTe and Bi₂Te₃.", "With spin–orbit coupling a gap in r²SCAN+rVV10 is usually too narrow, so it needn't be nearer the real one than the gap without.", "The ground state's values with spin–orbit coupling are our DFT code's without it, plus the changes that VASP finds in r²SCAN, since our DFT code can't add it with our PAW files that hold 4f electrons in the core."], "caution": "Some of these results are doubtful; see the notes after them.", "values": {"refractive_index_at_long_wavelengths": 3.16, "electronic_permittivity": 10.0, "refractive_index_at_589_nm": 3.81, "refractive_index_at_589_nm_by_polarisation": {"along b": 3.79, "at 50° from a": 3.8, "at 32° from c": 3.83}, "birefringence_at_long_wavelengths": 0.035, "birefringence_at_589_nm": 0.037, "abbe_number": null, "onset_of_direct_absorption_at_1_per_μm_eV": 2.13, "onset_above_band_gap_eV": 0.59, "onset_of_direct_absorption_at_10_per_μm_eV": 2.52, "direct_absorption_at_589_nm_per_μm": 0.62, "efficiency_of_an_ideal_solar_cell_0.5_μm_thick_by_direct_absorption_percent": 14.0}, "structure": {"cell": {"a": 7.092, "b": 12.285, "c": 7.753, "beta": 107.77}, "sites": [["Tl", "2a", 0, 0, 0], ["Tl", "4g", 0, 0.3337, 0], ["Sm", "2d", 0, 0.5, 0.5], ["Bi", "4h", 0, 0.1666, 0.5], ["S", "4i", 0.2383, 0, 0.7084], ["S", "8j", 0.2354, 0.3344, 0.7095]], "relaxed_in": "r²SCAN+rVV10", "starting_structure": "a calculated one from the Alexandria database"}, "ground_state": {"method": "r²SCAN+rVV10", "program": "our DFT code", "energy_above_hull_meV_per_atom": 0, "magnetic_order_without_4f_moments": "none"}, "notes_on_the_results": {"notes": ["Every transition is moved up by 0.32 eV, which makes the least direct gap 1.97 eV, as in HSE06. The band gap in HSE06 is 1.54 eV, and without phonons nothing is absorbed between the two.", "The transition across r²SCAN+rVV10's least direct gap, at the zone-boundary point k = (0, 1, 0), is forbidden or nearly so: its Kane energy 2|p|²/m is under 0.01 eV. The first transition at that point whose mean Kane energy is 1 eV or more lies 0.04 eV higher.", "Some polarisation reaches 1 per μm at 2.05 eV, and at 2.26 eV all of them do, a spread of 0.21 eV. The first polarisation lies at 3° from a and the last perpendicular to the ab plane, 88° apart.", "Up to 9 eV, the mean ε₂, smoothed by 0.1 eV, has a peak of 22 at 3.9 eV.", "Light of 589 nm lies above the direct gap, so the index there is the real part of a complex one, which we haven't tested and which can change fast with the wavelength. The mean index rises by 0.6017 from 656 to 486 nm, for an Abbe number of 4.7, which doesn't count, since the crystal absorbs at or near those wavelengths.", "Sunlight (AM1.5G) offers 27.7 mA/cm² above the band gap of 1.54 eV, of which a film 500 nm thick on a mirror, with no reflection at its front, absorbs 12.5 by direct transitions. With only the radiative loss of a perfect absorber with that gap, a film's efficiency would be 14.0%. With so indirect a gap a real film also absorbs with a phonon's help, as silicon does, and could be far more efficient.", "Spin–orbit coupling, which is left out, narrows the least direct gap by an estimated 0.32 eV, and may move the onsets by as much. The absorption at 589 nm could then be much stronger. A solar cell's efficiency could be far from this one.", "The remaining notes are on the crystal's structure and ground state.", "The ground state's band edges weren't searched for again with spin–orbit coupling, so its gap with that may be too wide."]}, "run_times": {"this_property": ["Our DFT code, HSE06 single point with band energies (12 atoms, 48 k-points, bands at 4 k-points): 4.5 min on 16 vCPUs (Intel Xeon).", "Our DFT code, r²SCAN+rVV10 single point with independent-particle optics (12 atoms, 4×4×4 k-mesh, 121 bands, k·p interpolation between the k-points): 2.6 min on 4 vCPUs (Intel Xeon).", "Our DFT code, r²SCAN+rVV10 single point with independent-particle optics (12 atoms, 4×4×4 k-mesh, 1 k-point for the optics, 27 empty bands): 58 s on 4 vCPUs (Intel Xeon).", "Together these used 86 vCPU-minutes."]}}